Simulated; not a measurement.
{"material": "amorphous Si₇₄Y₂₆ oxynitride with 58% N", "family": "silicate glasses and oxynitrides", "design": {"base": "Si", "second": "Y", "second_percent": 26, "third": null, "third_percent": 0, "fourth": null, "fourth_percent": 0, "nitrogen": 58}, "nominal_atomic_percent": {"N": 34.32, "O": 24.85, "Si": 30.21, "Y": 10.61}, "method": "One cell of this glass, which learned potentials quenched from the melt and DFT then relaxed. One cell's values scatter about the glass's. Springs kept the hot anions from pairing. So fast a quench leaves more disorder than a real glass has, and the composition may really crystallise or unmix. VASP then calculated the cells in r²SCAN+rVV10 at one k-point, without spin. A cell counts as relaxed if no force is over 0.15 eV/Å. A learned potential proposes how the ions follow a strain or a field, and directions in which it slides are pinned. That can leave one cell's modulus a fifth too high. The moduli are Voigt's averages, an upper bound. Neighbours are counted within 1.32 times the cation's usual distance to its three nearest anions, and their means are over the cations. The mean bond length averages each kind of bond's median. The formation energy is from the elements' crystals and molecules, whose runs had their own cutoff and k-meshes, with no correction. The electrons' responses are plain r²SCAN's. The spectrum is of independent electrons on a finer mesh, with the empty bands raised by HSE06's shift. Tauc's line is fitted where α is 30,000 to 200,000 per cm, and no gap is given where it ends well below the cells' lowest transitions. The index is at 633 nm, from ε∞ in a finite field, with that spectrum's dispersion.", "check_against_measurements": {"summary": "Against measurements on dense films and bulk glasses of oxides and oxynitrides, this method's mean error, and its root-mean-square error in a change, were: density 1% low and 5% (45 cases); Young's modulus 18% low and 21% (29 cases); index 1% high and 3% (34 cases); dielectric constant κ 3% low and 37% (76 cases); Tauc gap 13% low and 23% (31 cases, and 1 with no value). Over amorphous materials of all sorts, they were 1% high and 2% for 50 bond lengths, and 1% high and 13% for 53 coordination numbers. No formation energy or thermal conductivity was compared.", "properties": {"density": {"bar": "met", "least_change_taken_as_resolved": "12%"}, "Young's modulus": {"bar": "missed, with an error in a change of 21% (23% among films), against a bar of 11% and 64% for predicting no change", "least_change_taken_as_resolved": "26%"}, "refractive index": {"bar": "missed, with an error in a change of 4.1% among films, against a bar of 3.5% and 19% for predicting no change", "least_change_taken_as_resolved": "7%"}, "dielectric constant κ": {"bar": "missed, with an error in a change of 37% (45% among films), against a bar of 15% and 90% for predicting no change", "least_change_taken_as_resolved": "45%"}, "Tauc gap": {"bar": "missed, with an error in a change of 23%, against a bar of 9% and 39% for predicting no change", "least_change_taken_as_resolved": "26%"}, "mean bond length": {"bar": "missed, with an error in a change of 2.7% among films, against a bar of 2% and 22% for predicting no change", "least_change_taken_as_resolved": "4%"}, "mean coordination number": {"bar": "missed, with an error in a change of 13% (15% among films), against a bar of 10% and 69% for predicting no change", "least_change_taken_as_resolved": "17%"}}}, "atoms_in_the_cell": {"N": 34, "O": 24, "Si": 30, "Y": 10}, "density_g_per_cm3": 3.462, "youngs_modulus_gpa": 146.676, "mean_coordination": 4.55, "mean_bond_length_angstrom": 1.94, "formation_energy_ev_per_atom": -2.018, "static_dielectric_constant": 10.197, "refractive_index": 1.933, "tauc_gap_ev": 4.335, "bulk_modulus_gpa": 95.992, "shear_modulus_gpa": 58.89, "electronic_dielectric_constant": 3.624, "hse06_gap_between_levels_at_gamma_ev": 3.582, "failures": [], "structure_from_the_learned_potential": {"cubic_cell_side_angstrom": 10.78, "positions_angstrom": {"N": [[1.258, 0.412, 8.9], [8.752, 0.925, 9.253], [9.643, 8.592, 2.682], [4.367, 7.635, 1.254], [9.077, 6.824, 8.817], [5.34, 5.063, 0.538], [0.978, 2.786, 4.263], [0.851, 0.789, 6.029], [4.98, 4.542, 6.703], [8.165, 0.495, 6.605], [9.149, 0.369, 3.769], [1.733, 2.783, 7.41], [10.595, 8.032, 0.227], [10.535, 9.016, 5.268], [5.645, 10.158, 5.801], [7.154, 7.209, 1.547], [1.605, 9.235, 1.912], [10.738, 5.305, 3.878], [5.89, 0.639, 8.536], [3.414, 1.886, 9.574], [8.061, 1.056, 1.218], [7.326, 9.304, 7.873], [3.401, 6.718, 7.051], [1.985, 7.19, 3.847], [3.251, 2.669, 5.043], [6.232, 7.052, 7.333], [9.291, 3.323, 5.261], [8.41, 9.341, 10.513], [2.118, 8.32, 9.179], [6.195, 7.792, 10.041], [10.384, 0.197, 1.048], [6.155, 9.797, 1.396], [4.501, 9.082, 8.051], [0.976, 5.785, 1.473]], "O": [[3.512, 0.64, 7.111], [5.582, 3.175, 9.011], [5.572, 2.017, 5.666], [10.326, 9.207, 8.535], [3.674, 10.363, 0.495], [5.597, 1.673, 0.416], [5.974, 1.238, 2.981], [3.112, 2.002, 2.461], [0.67, 5.836, 7.656], [1.773, 9.138, 6.958], [2.309, 9.88, 4.555], [10.503, 4.944, 10.157], [2.302, 5.239, 10.09], [5.4, 3.972, 3.95], [7.129, 5.069, 8.61], [9.639, 4.049, 7.92], [1.23, 3.065, 0.592], [9.647, 2.788, 2.639], [4.063, 9.354, 3.054], [7.377, 3.317, 6.875], [8.471, 5.794, 6.437], [2.693, 4.575, 3.077], [5.224, 6.718, 4.861], [7.858, 8.977, 4.831]], "Si": [[1.137, 9.541, 8.584], [4.948, 6.337, 6.391], [1.113, 4.606, 0.253], [7.097, 8.605, 0.494], [10.733, 9.236, 1.512], [9.367, 9.493, 4.103], [7.71, 6.374, 7.838], [5.652, 6.652, 0.577], [6.443, 0.719, 1.51], [1.052, 10.001, 5.625], [1.471, 5.745, 3.071], [9.566, 8.302, 9.677], [5.999, 8.334, 8.446], [9.411, 1.142, 2.31], [10.318, 3.609, 3.965], [7.578, 0.246, 8.243], [4.911, 10.58, 7.346], [6.222, 3.986, 7.833], [3.093, 8.176, 7.821], [4.823, 3.405, 5.327], [2.393, 8.758, 3.308], [1.672, 2.238, 5.77], [5.082, 1.742, 9.597], [8.919, 0.22, 10.764], [2.466, 3.033, 3.535], [10.219, 5.457, 8.655], [7.286, 9.811, 6.183], [8.744, 4.173, 6.537], [2.501, 1.42, 8.251], [4.465, 9.314, 1.351]], "Y": [[6.042, 8.011, 3.474], [9.519, 6.589, 1.737], [2.007, 0.996, 0.517], [10.244, 1.548, 7.692], [0.453, 6.895, 5.582], [7.617, 1.797, 4.869], [2.207, 7.4, 0.371], [4.94, 3.56, 1.84], [4.301, 0.57, 4.407], [2.748, 4.743, 8.089]]}}, "structure_relaxed_by_dft": {"cubic_cell_side_angstrom": 10.752, "positions_angstrom": {"N": [[1.261, 0.423, 8.877], [8.727, 0.942, 9.215], [9.614, 8.55, 2.667], [4.347, 7.613, 1.24], [9.056, 6.825, 8.79], [5.327, 5.034, 0.522], [0.991, 2.729, 4.194], [0.838, 0.786, 5.996], [4.975, 4.526, 6.695], [8.131, 0.495, 6.573], [9.1, 0.346, 3.756], [1.719, 2.784, 7.361], [10.567, 8.024, 0.216], [10.499, 8.973, 5.252], [5.62, 10.107, 5.761], [7.126, 7.193, 1.532], [1.6, 9.218, 1.906], [10.752, 5.273, 3.938], [5.853, 0.618, 8.526], [3.402, 1.954, 9.513], [8.03, 1.072, 1.205], [7.297, 9.28, 7.84], [3.368, 6.677, 7.026], [2.005, 7.177, 3.862], [3.26, 2.694, 5.014], [6.218, 7.042, 7.271], [9.353, 3.262, 5.327], [8.379, 9.339, 10.466], [2.098, 8.292, 9.146], [6.181, 7.765, 10.001], [10.35, 0.199, 1.048], [6.129, 9.782, 1.378], [4.479, 9.047, 8.006], [0.952, 5.774, 1.512]], "O": [[3.492, 0.639, 7.071], [5.652, 3.158, 9.01], [5.561, 1.977, 5.706], [10.294, 9.197, 8.495], [3.657, 10.336, 0.441], [5.553, 1.673, 0.421], [5.965, 1.245, 2.978], [3.142, 1.982, 2.431], [0.686, 5.804, 7.697], [1.76, 9.113, 6.926], [2.311, 9.865, 4.541], [10.434, 4.961, 10.2], [2.269, 5.208, 10.103], [5.517, 3.905, 3.975], [7.134, 5.085, 8.569], [9.606, 4.049, 7.952], [1.182, 3.047, 0.643], [9.544, 2.784, 2.692], [4.044, 9.35, 3.022], [7.372, 3.332, 6.833], [8.512, 5.798, 6.401], [2.723, 4.567, 3.054], [5.168, 6.675, 4.822], [7.83, 8.926, 4.81]], "Si": [[1.133, 9.527, 8.56], [4.92, 6.313, 6.365], [1.08, 4.593, 0.305], [7.078, 8.594, 0.483], [10.7, 9.214, 1.508], [9.333, 9.446, 4.087], [7.705, 6.391, 7.786], [5.64, 6.626, 0.57], [6.421, 0.725, 1.501], [1.036, 9.974, 5.595], [1.482, 5.736, 3.098], [9.534, 8.299, 9.644], [5.974, 8.306, 8.41], [9.367, 1.133, 2.307], [10.312, 3.582, 3.985], [7.548, 0.248, 8.221], [4.892, 10.547, 7.31], [6.224, 3.989, 7.815], [3.07, 8.144, 7.788], [4.841, 3.377, 5.337], [2.389, 8.738, 3.299], [1.671, 2.229, 5.728], [5.065, 1.751, 9.565], [8.896, 0.241, 10.725], [2.479, 3.017, 3.497], [10.185, 5.454, 8.68], [7.262, 9.782, 6.152], [8.755, 4.175, 6.539], [2.49, 1.431, 8.208], [4.445, 9.295, 1.315]], "Y": [[5.994, 7.997, 3.461], [9.468, 6.556, 1.718], [1.993, 0.992, 0.506], [10.181, 1.574, 7.619], [0.494, 6.875, 5.634], [7.596, 1.833, 4.837], [2.182, 7.37, 0.367], [4.955, 3.551, 1.867], [4.284, 0.566, 4.392], [2.755, 4.692, 8.119]]}}, "run_times": ["melt and quench on the learned potential PET-MAD-S 1.6 (with VASP's single points, to correct its pressure), 6 runs (98 to 103 atoms): 4,025 to 10,056 s each on 4 vCPUs (AMD EPYC, Intel Xeon).", "r²SCAN+rVV10 relaxation in VASP, 6 runs (98 to 103 atoms): 238 to 1,498 s each on 16 vCPUs (AMD EPYC).", "r²SCAN response to a field in VASP, 4 runs (98 to 103 atoms): 1,058 to 1,842 s each on 16 vCPUs (AMD EPYC, Intel Xeon).", "r²SCAN+rVV10 force constants in VASP, 4 runs (98 to 103 atoms): 341 to 885 s each on 16 vCPUs (AMD EPYC, Intel Xeon).", "r²SCAN+rVV10 elastic constants in VASP, 6 runs (98 to 103 atoms): 516 to 1,134 s each on 16 vCPUs (AMD EPYC).", "HSE06 levels in VASP, 4 runs (98 to 103 atoms): 123 to 232 s each on 16 vCPUs (AMD EPYC, Intel Xeon).", "r²SCAN optical spectrum in VASP, 4 runs (98 to 103 atoms): 497 to 756 s each on 16 vCPUs (AMD EPYC)."]}